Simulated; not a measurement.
{"material": "anatase TiO₂ with 1 Ga for Ti and 1 Sb for Ti in 8 formula units, in the lowest arrangement found, stress-free", "wanted": "its permittivity, soft modes and gap, as a capacitor's dielectric", "series": ["anatase TiO₂ with 1 M for Ti and 1 Sb for Ti in 8 formula units, in the lowest arrangement found, stress-free: M changes", "anatase TiO₂ with 1 Ga for Ti in 8 formula units, made neutral, in the lowest arrangement found, stress-free: what makes it neutral changes", "anatase TiO₂ with 1 Ga for Ti and 1 M for Ti in 8 formula units, in the lowest arrangement found, stress-free: M changes", "anatase TiO₂ with n times 1 Ga for Ti and 1 Sb for Ti, in the lowest arrangement found, stress-free: the share changes"], "method": "Plane-wave PAW DFT in VASP 6.6.1 (a patched build, r10), at 0 K and without spin, in a neutral periodic cell, Ti₆GaSbO₁₆. It has a cutoff of 600 eV, mostly the GW potentials, a correction for Pulay stress, and 8 k-points, moved a quarter of a step off Γ. The learned potential PET-MAD relaxed all 3 distinct arrangements of the added and missing atoms. It then searched for distortions from 40 shaken starts, and PBEsol relaxed its lowest 3 minima and went on from the lowest. As the cell repeats, its added Ga and Sb atoms form endless sheets of sites under 4 Å apart. Each functional relaxed the atoms and the lattice itself, and went on downhill wherever a vibration at Γ was unstable, alone or with a strain, whose stiffness was taken from the learned potential. So only distortions with this cell's period were tried. Force constants are by central differences: along all 69 directions in PBEsol, and along the soft and polar ones (14 in r²SCAN+rVV10 and 14 in the LDA) in the others, with PBEsol's between the rest. Optical permittivities and Born charges are by perturbation theory, which VASP doesn't have for meta-GGAs. So each permittivity that is labelled r²SCAN+rVV10 has that functional's structure and forces, but PBEsol's optical part and Born charges on that structure. For fields of 1 MV/cm, the atoms are relaxed at fixed strain under the field's forces on their zero-field Born charges, with the symmetry that the field leaves. Gaps are on a finer mesh through Γ. A hybrid's is for the r²SCAN+rVV10 structure, as PBEsol's gap there plus the hybrid's change from it on a coarse mesh. The dielectric-dependent hybrid is PBE0 with its share of exact exchange set to 1 over PBEsol's mean optical permittivity there. In r²SCAN+rVV10 the force on an atom of Ga has a numerical ripple as it crosses the real-space grid. That was measured by sliding the whole crystal rigidly, at one k-point, and taken off the force constants, though some of it remains in the structure and in the values in a field. ", "definitions": "Permittivities are relative and at fixed strain, for one domain with classical ions at 0 K, and have no part from moving walls, hopping defects or carriers. a, b and c are the conventional axes of the ideal anatase structure, as this cell deforms them. Where it shears them, values along a, b and c are along the three perpendicular directions that lie nearest to them. A mean is a third of the trace. A numerical range is for every force constant being 0.1 eV/Å² stiffer or softer, and a permittivity is given as over a value where a direction that carries a dipole is too flat to resolve. The permittivity between two fields is the change in electric displacement over the change in field, each applied to the relaxed cell. An axis's soft mode is the lowest transverse vibration that gives at least a tenth of the ions' permittivity along it, or else the one that gives most. Where several give about a tenth, a slight change in the forces can change which that is. A negative frequency is an imaginary one. A polar distortion is one that allows a polarisation which the ions on their ideal sites wouldn't, and may be only a dopant's off-centring. Shifts are from the nearest ideal sites, less the anions' mean shift. Their polarisation has no part from the electrons, and includes that of the atoms that move around a dopant or vacancy, which isn't ferroelectricity. Space groups hold within 0.012 Å, and coordinations are Hoppe's effective ones. A cell's framework is the bonds of the cations on Ti's sites, up to 1.3 times each one's mean length. The cell counts as its phase while it keeps most of the ideal framework's bonds, gains few others, and keeps roughly its shape, so it may be tilted, distorted, or rebuilt around a dopant.", "known_errors": ["Against measurements, where the first method is judged by marks that were set beforehand. In these checks alone, a cell with any polar distortion counts as having a 1/ε of 0, since none of the measured crystals is ferroelectric.", "1/ε of rutile, anatase, SnO₂ and GeO₂ at room temperature, in r²SCAN+rVV10, PBEsol and the LDA: 7 values are off by a mean 27%, 31% and 21%, or with signs −23%, −31% and −19% (mark 20%). That misses.", "1/ε of rutile, titanates and BaZrO₃ under 50 K, in r²SCAN+rVV10, PBEsol and the LDA: 6 values are off by a mean 32%, 49% and 31%, or with signs −27%, −49% and −2.7% (mark 20%). That misses.", "1/ε between undoped oxides or their axes, in r²SCAN+rVV10, PBEsol and the LDA: 20 changes are off by 23%, 24% and 26% of their mean size (mark 50%); the sign is right in 20, 20 and 20 of 20 (mark 80%). That passes. Scored again afterwards, with each polar cell's own permittivity: 20 changes are off by 24%, 26% and 26% of their mean size; the sign is right in 20, 19 and 20 of 20.", "1/ε with doping or alloying, in rutile, perovskites and MgO, where Al in rutile has only a sign, in r²SCAN+rVV10, PBEsol and the LDA: 7 changes are off by 132%, 122% and 136% of their mean size (mark 50%); the sign is right in 8, 5 and 7 of 10 (mark 80%). That misses. Scored again afterwards, with each polar cell's own permittivity: 7 changes are off by 62%, 72% and 63% of their mean size; the sign is right in 8, 6 and 7 of 10.", "SrTiO₃'s permittivity between ±1 MV/cm at room temperature, from a fit that is probably extrapolated, and which of two directions in rutile a field lowers more, in r²SCAN+rVV10, PBEsol and the LDA: 1 value is off by 39%, 54% and 17%, or with signs 39%, 54% and 17% (mark 30%); the sign is right in 1, 1 and 1 of 1 (mark 100%). That misses.", "Undoped oxides' soft modes at room temperature, in r²SCAN+rVV10, PBEsol and the LDA: 11 values are off by a mean 17%, 27% and 15%, or with signs −14%, −27% and −9% (mark 15%). That misses.", "Undoped oxides' lattice constants at room temperature, in r²SCAN+rVV10, PBEsol and the LDA: 12 values are off by a mean 0.2%, 0.3% and 1.2%, or with signs −0.2%, −0.3% and −1.2% (mark 0.5%). That passes.", "Undoped oxides' optical permittivity, which for the first method is PBEsol's on its structure, in r²SCAN+rVV10, PBEsol and the LDA: 7 values are off by a mean 15%, 16% and 15%, or with signs 15%, 16% and 15% (mark 10%). That misses.", "Undoped oxides' gaps, mostly optical ones, in HSE06, the dielectric-dependent hybrid, r²SCAN+rVV10, PBEsol and the LDA: 18 values are off by a mean 8%, 6%, 29%, 42% and 40%, or with signs −2.6%, 3.0%, −29%, −42% and −40% (mark 10%); 11 changes are off by 38%, 20%, 38%, 48% and 43% of their mean size (mark 50%); the sign is right in 10, 11, 10, 9 and 10 of 11 (mark 80%). That passes.", "A ferroelectric cell's permittivity is that of one frozen domain. So a dopant or strain that makes it more polar can lower it here, and yet raise it at room temperature, by bringing the Curie point nearer. No such permittivity has a check against measurements.", "A finer k-mesh moved a soft mode's force constant by up to 0.1 eV/Å² in rutile, anatase and SrTiO₃, which is about 3% of a permittivity of 100, and 30% of one of 1,000. Equivalent axes can differ by as much. Four cases were repeated whole on finer meshes, which moved their gaps by under 1%.", "In the first 63 repeats in Quantum ESPRESSO, with other potentials, PBEsol's 1/ε differed by a median 3%. Soft crystals differed more: KTaO₃'s permittivity was about 330 here and 2,500 there, and BaO's 109 and 75.", "A doped cell is one arrangement, and not an average over them. So the arrangement, and the cell's shape, can decide the sign of a change, and of a trend with the share.", "The learned potential slightly favours polar forms. Of the first 135 cells that were searched again from another seed, two ended lower, by 1 and 4 meV per formula unit. "], "static_permittivity_along_a_b_c": {"r²SCAN+rVV10": [40.8, 40.8, 19.1], "PBEsol": [43.6, 43.6, 20.0], "LDA": [37.1, 37.1, 19.0]}, "mean_static_permittivity": {"r²SCAN+rVV10": 33.6, "PBEsol": 35.8, "LDA": 31.1}, "optical_permittivity_along_a_b_c": {"PBEsol on the r²SCAN+rVV10 structure": [6.11, 6.11, 5.68], "PBEsol": [6.11, 6.11, 5.7], "LDA": [6.11, 6.11, 5.67]}, "along b (the most polarisable axis in PBEsol)": {"static_permittivity's_numerical_range": {"r²SCAN+rVV10": [40.3, 41.4], "PBEsol": [43.0, 44.4], "LDA": [36.6, 37.6]}, "permittivity_between_fields_of_±1_MV_per_cm": {"r²SCAN+rVV10": 40.6, "PBEsol": 43.3, "LDA": 36.8}, "polarisation_gained_in_each_field_uC_per_cm2": {"r²SCAN+rVV10": [3.51, 3.51], "PBEsol": [3.75, 3.75], "LDA": [3.17, 3.17]}, "energy_stored_in_each_field_J_per_cm3": {"r²SCAN+rVV10": [1.75, 1.75], "PBEsol": [1.86, 1.86], "LDA": [1.58, 1.58]}}, "soft_mode_along_a_b_c_per_cm": {"r²SCAN+rVV10": [262, 262, 330], "PBEsol": [249, 249, 306], "LDA": [257, 257, 317]}, "its_share_of_the_ions'_permittivity": {"r²SCAN+rVV10": [0.56, 0.56, 0.34], "PBEsol": [0.55, 0.55, 0.29], "LDA": [0.47, 0.47, 0.29]}, "the_cell's_lowest_and_highest_optical_vibration_per_cm": {"PBEsol": [65, 806]}, "gap_eV": {"r²SCAN+rVV10": 2.67, "PBEsol": 2.27, "LDA": 2.25, "HSE06": 3.83, "dielectric-dependent hybrid": 3.8}, "dielectric-dependent_hybrid's_share_of_exact_exchange": 0.168, "space_group": {"r²SCAN+rVV10": "P-42m", "PBEsol": "P-42m", "LDA": "P-42m"}, "a_b_c_A": {"r²SCAN+rVV10": [3.779, 3.779, 9.696], "PBEsol": [3.775, 3.775, 9.766], "LDA": [3.744, 3.744, 9.687]}, "angles_deg": {"r²SCAN+rVV10": [90.0, 90.0, 90.0], "PBEsol": [90.0, 90.0, 90.0], "LDA": [90.0, 90.0, 90.0]}, "volume_per_formula_unit_A3": {"r²SCAN+rVV10": 34.61, "PBEsol": 34.79, "LDA": 33.95}, "mean_polar_shift_of_Ti_along_a_b_c_A": {"r²SCAN+rVV10": [0.0, 0.0, 0.0], "PBEsol": [0.0, 0.0, 0.0], "LDA": [0.0, 0.0, 0.0]}, "what_explains_them_in_r²SCAN+rVV10": {"by_element": {"Ti": {"mean_bond_A": 1.948, "shortest_bond_A": 1.89, "coordination": 5.9, "largest_shift_A": 0.07, "mean_PBEsol_born_charge_along_a_b_c_e": [6.44, 6.44, 5.28]}, "Ga": {"mean_bond_A": 1.96, "shortest_bond_A": 1.932, "coordination": 5.9, "largest_shift_A": 0.0, "mean_PBEsol_born_charge_along_a_b_c_e": [3.47, 3.47, 3.99]}, "Sb": {"mean_bond_A": 1.975, "shortest_bond_A": 1.96, "coordination": 6.0, "largest_shift_A": 0.0, "mean_PBEsol_born_charge_along_a_b_c_e": [4.54, 4.54, 5.76]}, "O": {"largest_shift_A": 0.06, "mean_PBEsol_born_charge_along_a_b_c_e": [-2.91, -2.91, -2.59]}}, "framework's_bonds": {"ideal": 48, "lost": 0, "new": 0}, "valence_edge": {"over_the_mean_potential_at_the_oxygen_cores_eV": 122.25, "elements'_shares": {"O": 0.97}}, "conduction_edge": {"over_the_mean_potential_at_the_oxygen_cores_eV": 124.92, "elements'_shares": {"Ti": 0.98}}}, "changes": {"from": "anatase TiO₂, stress-free", "1000 over the mean static permittivity": {"r²SCAN+rVV10": 8.8, "PBEsol": 8.7, "LDA": 9.8, "methods_agree_on_the_sign": "yes"}, "the permittivity between fields of ±1 MV/cm along the most polarisable axis": {"r²SCAN+rVV10": -16.7, "PBEsol": -19.3, "LDA": -16.3, "methods_agree_on_the_sign": "yes"}, "the gap, in eV": {"r²SCAN+rVV10": 0.12, "PBEsol": 0.13, "LDA": 0.14, "HSE06": 0.14, "dielectric-dependent hybrid": 0.3, "methods_agree_on_the_sign": "yes"}}, "r²SCAN+rVV10_structure": {"cell_A": [[3.779, 3.779, 0.0], [3.779, -3.779, 0.0], [0.0, 0.0, -9.696]], "fractional_positions": {"Ti": "0.0000 0.5000 0.5000; 0.5000 0.0000 0.5000; 0.2435 0.2435 0.2548; 0.2435 0.7565 0.7452; 0.7565 0.2435 0.7452; 0.7565 0.7565 0.2548", "Ga": "0.0000 0.0000 0.0000", "Sb": "0.5000 0.5000 0.0000", "O": "0.0000 0.5000 0.2962; 0.0000 0.5000 0.7038; 0.0000 0.0000 0.7895; 0.5000 0.0000 0.2962; 0.2481 0.2481 0.0480; 0.2498 0.2498 0.4586; 0.5000 0.0000 0.7038; 0.0000 0.0000 0.2105; 0.2498 0.7502 0.5414; 0.2481 0.7519 0.9520; 0.5000 0.5000 0.7928; 0.7502 0.2498 0.5414; 0.7519 0.7519 0.0480; 0.7502 0.7502 0.4586; 0.7519 0.2481 0.9520; 0.5000 0.5000 0.2072"}}, "run_times": ["a search with the learned potential PET-MAD (24 atoms): 71 s on 16 vCPUs (Intel Xeon).", "PBEsol relaxation in VASP, 4 runs (24 atoms): 104 to 209 s each on 16 vCPUs (AMD EPYC, Intel Xeon).", "PBEsol forces on displaced atoms in VASP (24 atoms): 862 s on 16 vCPUs (AMD EPYC).", "r²SCAN+rVV10 relaxation in VASP (24 atoms): 1,078 s on 16 vCPUs (Intel Xeon).", "PBEsol permittivity and Born charges by perturbation theory in VASP, 2 runs (24 atoms): 883 to 1,256 s each on 16 vCPUs (AMD EPYC).", "r²SCAN+rVV10 forces on displaced atoms in VASP (24 atoms): 1,897 s on 16 vCPUs (AMD EPYC).", "r²SCAN+rVV10 forces on a crystal that slides across the grid in VASP (24 atoms): 361 s on 16 vCPUs (AMD EPYC).", "r²SCAN+rVV10 relaxation under constant forces in VASP (24 atoms): 1,015 s on 16 vCPUs (AMD EPYC).", "r²SCAN+rVV10 levels on a fine mesh in VASP (24 atoms): 588 s on 16 vCPUs (Intel Xeon).", "PBEsol relaxation under constant forces in VASP (24 atoms): 132 s on 16 vCPUs (AMD EPYC).", "PBEsol levels on a fine mesh in VASP, 2 runs (24 atoms): 346 to 360 s each on 16 vCPUs (AMD EPYC).", "LDA relaxation in VASP (24 atoms): 166 s on 16 vCPUs (AMD EPYC).", "LDA forces on displaced atoms in VASP (24 atoms): 483 s on 16 vCPUs (AMD EPYC).", "LDA permittivity and Born charges by perturbation theory in VASP (24 atoms): 935 s on 16 vCPUs (AMD EPYC).", "LDA relaxation under constant forces in VASP (24 atoms): 193 s on 16 vCPUs (AMD EPYC).", "LDA levels on a fine mesh in VASP (24 atoms): 236 s on 16 vCPUs (AMD EPYC).", "HSE06 single point in VASP (24 atoms): 996 s on 32 vCPUs (Intel Xeon).", "dielectric-dependent hybrid single point in VASP (24 atoms): 771 s on 32 vCPUs (AMD EPYC)."]}